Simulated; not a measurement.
{"material": "monolayer WSi₂N₄ on Ta(110)", "family": "contacts to monolayer semiconductors", "design": {"channel": "WSi2N4", "contact": "Ta", "face": null}, "system": "monolayer WSi₂N₄ on Ta(110)", "channel": "WSi₂N₄", "contact": "Ta", "contact_structure": "bcc", "contact_face": "(110)", "method": "One unstrained sheet on a slab of the contact, relaxed in r²SCAN+rVV10 by our DFT code, with 0.1 eV of Gaussian smearing, from a structure that the learned potential PET-MAD had chosen and relaxed. The free sheet's HSE06 band edges, with spin–orbit shifts from r²SCAN in VASP, are placed by the electrostatic potential at the sheet's innermost atoms. The values are the cells' weighted mean.", "check_against_measurements": {"summary": "Against published spectra of 18 monolayers on clean conductors (such as those of Bruix et al.), hole barriers were 0.20 eV off (root mean square, and 0.64 at worst), and the change from one channel to another 0.13 eV off, while three monolayer transistors' electron barriers (Xing et al. and Liu et al.) were 0.16 to 0.63 eV under the calculated ones. The change from one contact to another is much less sure: in those spectra it was 0.23 eV off, no better than predicting no change (0.20), and in devices, mostly of thicker flakes that were calculated as one sheet, it was 0.34 eV off against 0.42, a gain that rests on one laboratory's series, with only 5 of 14 large calculated changes measured at half their size or more. One more measured contact gave no result, as its relaxation didn't settle. A later comparison, with one spectrum each of MoSSe, WSSe, PtTe₂, phosphorene, arsenene and PbI₂ (such as that of Sakano et al.), was worse: their hole barriers were 0.38 eV off (0.73 for phosphorene), and a change of channel 0.41 eV, against 0.73 for predicting none. Beyond those, only the dichalcogenides of Mo and W, PtSe₂, InSe and GaSe were compared. The other properties, the metallic compounds and most of the other contacts weren't.", "properties": {"electron barrier": {"bar": "missed, with an error of 0.23 eV in a change of contact in spectra, against 0.20 for predicting no change, though it met the bar in devices and, over all the spectra, for a change of channel", "least_change_taken_as_resolved": "0.45 eV"}, "hole barrier": {"bar": "missed, with an error of 0.23 eV in a change of contact in spectra, against 0.20 for predicting no change, though it met the bar in devices and, over all the spectra, for a change of channel", "least_change_taken_as_resolved": "0.45 eV"}}, "failed": {"a barrier's change between two contacts, against spectra": "an error in a change of 0.23 eV, against a bar of 0.40 and 0.20 for predicting no change, though it beat that against devices"}}, "limits": "This is an ideal, clean and static contact to an undoped sheet, unlike a metal that is evaporated straight onto one. The free sheet's edges are moved rigidly, which leaves out the contact's screening of the gap and the mixing of their states. Barriers read from transistors can be far lower. Only pure Fe, Co and Ni have spin, and no charge density wave is looked for, though a contact's free top layer can relax into one. The sheet can shift one thin slab's work function by up to about 0.3 eV.", "definitions": "The electron barrier is the sheet's conduction edge less the Fermi level, and the hole barrier the Fermi level less its valence edge. The spacing is between the two facing planes of atoms. The work of separation parts the two without letting either relax.", "free_sheet": {"structure": "MoSi₂N₄ type (α₁)", "lattice_A": [2.892, 2.892], "ionisation_energy_eV": 5.548, "electron_affinity_eV": 2.854}, "values": {"electron_barrier_eV": 1.259, "hole_barrier_eV": 1.435, "work_function_of_slab_underside_eV": 4.951, "vacuum_level_change_on_adding_sheet_eV": -0.835, "rigid_work_of_separation_J_per_m2": 0.36, "spacing_between_outer_planes_A": 3.661}, "cells": [{"contact_thickness": "4 planes", "contact_strains": [0.0154, -0.0051], "area_A2": 108.64, "weight": 0.5, "values": {"electron_barrier_eV": 1.269, "hole_barrier_eV": 1.425, "work_function_of_slab_underside_eV": 4.957, "vacuum_level_change_on_adding_sheet_eV": -0.832, "rigid_work_of_separation_J_per_m2": 0.355, "spacing_between_outer_planes_A": 3.671}, "largest_force_eV_per_A": 0.024, "structure_from_learned_potential": {"cell_A": [[-4.338, -7.513, 0.0], [10.121, -7.513, 0.0], [0.0, 0.0, 30.292]], "symbols": ["W", "N", "Si", "N", "N", "Si", "N", "W", "N", "Si", "N", "N", "Si", "N", "W", "N", "Si", "N", "N", "Si", "N", "W", "N", "Si", "N", "N", "Si", "N", "W", "N", "Si", "N", "N", "Si", "N", "W", "N", "Si", "N", "N", "Si", "N", "W", "N", "Si", "N", "N", "Si", "N", "W", "N", "Si", "N", "N", "Si", "N", "W", "N", "Si", "N", "N", "Si", "N", "W", "N", "Si", "N", "N", "Si", "N", "W", "N", "Si", "N", "N", "Si", "N", "W", "N", "Si", "N", "N", "Si", "N", "W", "N", "Si", "N", "N", "Si", "N", "W", "N", "Si", "N", "N", "Si", "N", "W", "N", "Si", "N", "N", "Si", "N", "Ta", "Ta", "Ta", "Ta", "Ta", "Ta", "Ta", "Ta", "Ta", "Ta", "Ta", "Ta", "Ta", "Ta", "Ta", "Ta", "Ta", "Ta", "Ta", "Ta", "Ta", "Ta", "Ta", "Ta", "Ta", "Ta", "Ta", "Ta", "Ta", "Ta", "Ta", "Ta", "Ta", "Ta", "Ta", "Ta", "Ta", "Ta", "Ta", "Ta", "Ta", "Ta", "Ta", "Ta", "Ta", "Ta", "Ta", "Ta", "Ta", "Ta", "Ta", "Ta", "Ta", "Ta", "Ta", "Ta"], "positions_A": [[3.416, -19.824, 19.763], [3.414, -18.16, 21.028], [3.417, -18.162, 22.76], [4.864, -18.988, 23.274], [3.41, -18.155, 18.474], [3.41, -18.141, 16.783], [4.892, -18.924, 16.249], [1.963, -17.334, 19.762], [1.967, -15.668, 21.034], [1.97, -15.664, 22.766], [3.419, -16.493, 23.265], [1.946, -15.664, 18.48], [1.917, -15.677, 16.789], [3.387, -16.465, 16.235], [0.518, -14.828, 19.782], [0.525, -13.157, 21.055], [0.523, -13.157, 22.785], [1.972, -13.995, 23.277], [0.51, -13.151, 18.507], [0.483, -13.17, 16.821], [1.905, -14.005, 16.231], [7.759, -22.327, 19.796], [7.756, -20.654, 21.06], [7.755, -20.661, 22.789], [9.199, -21.504, 23.291], [7.77, -20.643, 18.524], [7.781, -20.648, 16.844], [9.173, -21.559, 16.276], [6.316, -19.813, 19.786], [6.309, -18.146, 21.043], [6.31, -18.154, 22.774], [7.754, -18.989, 23.289], [6.332, -18.14, 18.496], [6.346, -18.123, 16.811], [7.794, -18.975, 16.253], [4.863, -17.322, 19.763], [4.86, -15.658, 21.028], [4.863, -15.657, 22.76], [6.31, -16.484, 23.273], [4.867, -15.658, 18.473], [4.854, -15.654, 16.786], [6.346, -16.449, 16.222], [3.409, -14.833, 19.762], [3.414, -13.167, 21.035], [3.416, -13.161, 22.767], [4.865, -13.989, 23.266], [3.403, -13.17, 18.483], [3.371, -13.19, 16.801], [4.852, -13.986, 16.198], [1.966, -12.326, 19.785], [1.97, -10.653, 21.055], [1.97, -10.653, 22.785], [3.418, -11.491, 23.277], [1.964, -10.656, 18.515], [1.938, -10.67, 16.84], [3.368, -11.524, 16.215], [9.206, -19.819, 19.8], [9.204, -18.146, 21.06], [9.201, -18.157, 22.79], [10.645, -18.999, 23.292], [9.216, -18.143, 18.516], [9.219, -18.134, 16.832], [10.62, -19.012, 16.24], [7.764, -17.31, 19.786], [7.757, -15.641, 21.043], [7.756, -15.65, 22.774], [9.2, -16.484, 23.29], [7.772, -15.641, 18.494], [7.792, -15.62, 16.808], [9.23, -16.464, 16.244], [6.311, -14.82, 19.765], [6.308, -13.154, 21.029], [6.309, -13.153, 22.761], [7.756, -13.98, 23.275], [6.311, -13.164, 18.472], [6.322, -13.166, 16.784], [7.81, -13.957, 16.228], [4.858, -12.332, 19.765], [4.862, -10.662, 21.036], [4.863, -10.656, 22.768], [6.312, -11.485, 23.267], [4.846, -10.677, 18.486], [4.84, -10.706, 16.8], [6.314, -11.504, 16.229], [3.414, -9.825, 19.787], [3.417, -8.15, 21.054], [3.416, -8.148, 22.784], [4.864, -8.987, 23.276], [3.405, -8.161, 18.514], [3.39, -8.195, 16.829], [4.821, -9.047, 16.25], [10.65, -17.314, 19.795], [10.648, -15.643, 21.057], [10.646, -15.652, 22.788], [12.091, -16.494, 23.29], [10.654, -15.633, 18.508], [10.657, -15.617, 16.823], [12.056, -16.518, 16.249], [9.207, -14.803, 19.782], [9.201, -13.136, 21.043], [9.202, -13.146, 22.774], [10.645, -13.98, 23.289], [9.212, -13.125, 18.495], [9.234, -13.093, 16.808], [10.679, -13.924, 16.264], [3.97, -12.793, 13.849], [2.138, -10.681, 13.848], [0.107, -8.634, 13.739], [-1.84, -6.453, 13.827], [6.526, -11.686, 13.849], [4.785, -9.443, 13.869], [2.983, -7.33, 13.857], [0.915, -5.531, 13.855], [-0.852, -3.42, 13.869], [7.543, -8.712, 13.858], [5.782, -6.457, 13.828], [3.791, -4.293, 13.778], [1.771, -2.194, 13.898], [-0.052, -0.019, 13.86], [7.849, -6.977, 11.582], [5.99, -4.83, 11.582], [-0.207, -10.197, 11.582], [-2.066, -8.05, 11.582], [6.197, -13.416, 11.582], [4.338, -11.27, 11.582], [2.479, -9.123, 11.582], [0.62, -6.977, 11.582], [-1.239, -4.83, 11.582], [7.023, -10.197, 11.582], [5.164, -8.05, 11.582], [3.305, -5.903, 11.582], [1.446, -3.757, 11.582], [-0.413, -1.61, 11.582], [7.436, -8.587, 9.204], [5.577, -6.44, 9.204], [3.718, -4.293, 9.204], [1.859, -2.147, 9.204], [0.0, 0.0, 9.204], [3.925, -12.88, 9.204], [2.066, -10.733, 9.204], [0.207, -8.587, 9.204], [-1.652, -6.44, 9.204], [6.61, -11.806, 9.204], [4.751, -9.66, 9.204], [2.892, -7.513, 9.204], [1.033, -5.367, 9.204], [-0.826, -3.22, 9.204], [7.023, -10.197, 7.0], [5.164, -8.05, 7.0], [3.305, -5.903, 7.0], [1.446, -3.757, 7.0], [-0.413, -1.61, 7.0], [7.849, -6.977, 7.0], [5.99, -4.83, 7.0], [-0.207, -10.197, 7.0], [-2.066, -8.05, 7.0], [6.197, -13.416, 7.0], [4.338, -11.27, 7.0], [2.479, -9.123, 7.0], [0.62, -6.977, 7.0], [-1.239, -4.83, 7.0]]}, "structure_after_dft": {"cell_A": [[-4.338, -7.513, 0.0], [10.121, -7.513, 0.0], [0.0, 0.0, 30.292]], "symbols": ["W", "N", "Si", "N", "N", "Si", "N", "W", "N", "Si", "N", "N", "Si", "N", "W", "N", "Si", "N", "N", "Si", "N", "W", "N", "Si", "N", "N", "Si", "N", "W", "N", "Si", "N", "N", "Si", "N", "W", "N", "Si", "N", "N", "Si", "N", "W", "N", "Si", "N", "N", "Si", "N", "W", "N", "Si", "N", "N", "Si", "N", "W", "N", "Si", "N", "N", "Si", "N", "W", "N", "Si", "N", "N", "Si", "N", "W", "N", "Si", "N", "N", "Si", "N", "W", "N", "Si", "N", "N", "Si", "N", "W", "N", "Si", "N", "N", "Si", "N", "W", "N", "Si", "N", "N", "Si", "N", "W", "N", "Si", "N", "N", "Si", "N", "Ta", "Ta", "Ta", "Ta", "Ta", "Ta", "Ta", "Ta", "Ta", "Ta", "Ta", "Ta", "Ta", "Ta", "Ta", "Ta", "Ta", "Ta", "Ta", "Ta", "Ta", "Ta", "Ta", "Ta", "Ta", "Ta", "Ta", "Ta", "Ta", "Ta", "Ta", "Ta", "Ta", "Ta", "Ta", "Ta", "Ta", "Ta", "Ta", "Ta", "Ta", "Ta", "Ta", "Ta", "Ta", "Ta", "Ta", "Ta", "Ta", "Ta", "Ta", "Ta", "Ta", "Ta", "Ta", "Ta"], "positions_A": [[3.599, -20.184, 20.312], [3.599, -18.515, 21.563], [3.6, -18.515, 23.297], [5.045, -19.349, 23.793], [3.599, -18.515, 19.059], [3.6, -18.513, 17.324], [5.05, -19.344, 16.842], [2.153, -17.681, 20.311], [2.154, -16.012, 21.563], [2.154, -16.011, 23.298], [3.6, -16.846, 23.791], [2.151, -16.012, 19.06], [2.149, -16.012, 17.325], [3.598, -16.842, 16.835], [0.707, -15.177, 20.315], [0.708, -13.508, 21.567], [0.708, -13.507, 23.301], [2.154, -14.342, 23.792], [0.706, -13.507, 19.066], [0.704, -13.508, 17.332], [2.147, -14.342, 16.838], [7.938, -22.689, 20.318], [7.938, -21.019, 21.568], [7.937, -21.019, 23.302], [9.384, -21.855, 23.795], [7.939, -21.019, 19.069], [7.94, -21.02, 17.335], [9.381, -21.86, 16.844], [6.492, -20.184, 20.316], [6.491, -18.513, 21.566], [6.491, -18.514, 23.3], [7.937, -19.349, 23.796], [6.494, -18.514, 19.065], [6.496, -18.512, 17.331], [7.941, -19.35, 16.847], [5.046, -17.68, 20.312], [5.046, -16.01, 21.563], [5.046, -16.011, 23.298], [6.491, -16.845, 23.793], [5.046, -16.011, 19.06], [5.047, -16.011, 17.325], [6.497, -16.843, 16.84], [3.599, -15.177, 20.312], [3.6, -13.508, 21.564], [3.6, -13.507, 23.298], [5.046, -14.341, 23.791], [3.598, -13.509, 19.061], [3.597, -13.511, 17.327], [5.046, -14.342, 16.835], [2.154, -12.673, 20.315], [2.155, -11.003, 21.567], [2.154, -11.002, 23.301], [3.6, -11.838, 23.792], [2.153, -11.004, 19.067], [2.151, -11.006, 17.335], [3.595, -11.842, 16.84], [9.384, -20.184, 20.318], [9.383, -18.514, 21.569], [9.383, -18.515, 23.303], [10.829, -19.35, 23.795], [9.384, -18.514, 19.068], [9.384, -18.512, 17.335], [10.825, -19.351, 16.846], [7.938, -17.678, 20.316], [7.937, -16.009, 21.566], [7.937, -16.01, 23.3], [9.383, -16.845, 23.796], [7.939, -16.008, 19.064], [7.941, -16.006, 17.329], [9.386, -16.842, 16.845], [6.492, -15.175, 20.312], [6.491, -13.506, 21.562], [6.492, -13.506, 23.297], [7.937, -14.34, 23.793], [6.492, -13.506, 19.058], [6.493, -13.505, 17.321], [7.943, -14.336, 16.836], [5.045, -12.673, 20.311], [5.046, -11.004, 21.563], [5.046, -11.003, 23.298], [6.492, -11.837, 23.791], [5.045, -11.003, 19.058], [5.043, -11.006, 17.323], [6.492, -11.836, 16.828], [3.6, -10.169, 20.315], [3.601, -8.499, 21.567], [3.6, -8.498, 23.301], [5.046, -9.333, 23.792], [3.6, -8.499, 19.065], [3.597, -8.502, 17.331], [5.041, -9.337, 16.832], [10.83, -17.68, 20.319], [10.829, -16.01, 21.569], [10.829, -16.01, 23.303], [12.275, -16.846, 23.795], [10.83, -16.01, 19.07], [10.831, -16.009, 17.337], [12.272, -16.85, 16.849], [9.384, -15.174, 20.317], [9.382, -13.504, 21.566], [9.383, -13.506, 23.3], [10.829, -14.34, 23.796], [9.384, -13.504, 19.065], [9.387, -13.501, 17.331], [10.832, -14.339, 16.85], [3.927, -12.865, 13.164], [2.07, -10.724, 13.16], [0.198, -8.593, 13.163], [-1.665, -6.45, 13.175], [6.608, -11.807, 13.186], [4.76, -9.65, 13.184], [2.9, -7.503, 13.168], [1.03, -5.368, 13.164], [-0.828, -3.232, 13.169], [7.445, -8.6, 13.168], [5.591, -6.45, 13.17], [3.722, -4.297, 13.164], [1.849, -2.144, 13.168], [-0.007, 0.011, 13.172], [7.849, -6.977, 10.965], [5.99, -4.83, 10.965], [-0.207, -10.197, 10.965], [-2.066, -8.05, 10.965], [6.197, -13.416, 10.965], [4.338, -11.27, 10.965], [2.479, -9.123, 10.965], [0.62, -6.977, 10.965], [-1.239, -4.83, 10.965], [7.023, -10.197, 10.965], [5.164, -8.05, 10.965], [3.305, -5.903, 10.965], [1.446, -3.757, 10.965], [-0.413, -1.61, 10.965], [7.436, -8.587, 8.645], [5.577, -6.44, 8.645], [3.718, -4.293, 8.645], [1.859, -2.147, 8.645], [0.0, 0.0, 8.645], [3.925, -12.88, 8.645], [2.066, -10.733, 8.645], [0.207, -8.587, 8.645], [-1.652, -6.44, 8.645], [6.61, -11.806, 8.645], [4.751, -9.66, 8.645], [2.892, -7.513, 8.645], [1.033, -5.367, 8.645], [-0.826, -3.22, 8.645], [7.023, -10.197, 6.438], [5.164, -8.05, 6.438], [3.305, -5.903, 6.438], [1.446, -3.757, 6.438], [-0.413, -1.61, 6.438], [7.849, -6.977, 6.438], [5.99, -4.83, 6.438], [-0.207, -10.197, 6.438], [-2.066, -8.05, 6.438], [6.197, -13.416, 6.438], [4.338, -11.27, 6.438], [2.479, -9.123, 6.438], [0.62, -6.977, 6.438], [-1.239, -4.83, 6.438]]}}, {"contact_thickness": "5 planes", "contact_strains": [0.0154, -0.0051], "area_A2": 108.64, "weight": 0.5, "values": {"electron_barrier_eV": 1.249, "hole_barrier_eV": 1.445, "work_function_of_slab_underside_eV": 4.945, "vacuum_level_change_on_adding_sheet_eV": -0.838, "rigid_work_of_separation_J_per_m2": 0.365, "spacing_between_outer_planes_A": 3.651}, "largest_force_eV_per_A": 0.028, "structure_from_learned_potential": {"cell_A": [[-4.338, -7.513, 0.0], [10.121, -7.513, 0.0], [0.0, 0.0, 32.613]], "symbols": ["W", "N", "Si", "N", "N", "Si", "N", "W", "N", "Si", "N", "N", "Si", "N", "W", "N", "Si", "N", "N", "Si", "N", "W", "N", "Si", "N", "N", "Si", "N", "W", "N", "Si", "N", "N", "Si", "N", "W", "N", "Si", "N", "N", "Si", "N", "W", "N", "Si", "N", "N", "Si", "N", "W", "N", "Si", "N", "N", "Si", "N", "W", "N", "Si", "N", "N", "Si", "N", "W", "N", "Si", "N", "N", "Si", "N", "W", "N", "Si", "N", "N", "Si", "N", "W", "N", "Si", "N", "N", "Si", "N", "W", "N", "Si", "N", "N", "Si", "N", "W", "N", "Si", "N", "N", "Si", "N", "W", "N", "Si", "N", "N", "Si", "N", "Ta", "Ta", "Ta", "Ta", "Ta", "Ta", "Ta", "Ta", "Ta", "Ta", "Ta", "Ta", "Ta", "Ta", "Ta", "Ta", "Ta", "Ta", "Ta", "Ta", "Ta", "Ta", "Ta", "Ta", "Ta", "Ta", "Ta", "Ta", "Ta", "Ta", "Ta", "Ta", "Ta", "Ta", "Ta", "Ta", "Ta", "Ta", "Ta", "Ta", "Ta", "Ta", "Ta", "Ta", "Ta", "Ta", "Ta", "Ta", "Ta", "Ta", "Ta", "Ta", "Ta", "Ta", "Ta", "Ta", "Ta", "Ta", "Ta", "Ta", "Ta", "Ta", "Ta", "Ta", "Ta", "Ta", "Ta", "Ta", "Ta", "Ta"], "positions_A": [[0.015, -10.179, 22.106], [0.018, -8.507, 23.376], [0.017, -8.504, 25.106], [1.466, -9.34, 25.601], [0.013, -8.51, 20.834], [-0.014, -8.527, 19.158], [1.424, -9.371, 18.54], [-1.423, -7.656, 22.117], [-1.425, -5.986, 23.379], [-1.428, -5.992, 25.11], [0.017, -6.833, 25.61], [-1.42, -5.977, 20.828], [-1.417, -5.963, 19.143], [-0.019, -6.864, 18.56], [-2.865, -5.142, 22.107], [-2.871, -3.476, 23.37], [-2.873, -3.485, 25.101], [-1.429, -4.321, 25.612], [-2.861, -3.463, 20.823], [-2.835, -3.431, 19.136], [-1.396, -4.269, 18.589], [4.362, -12.67, 22.094], [4.358, -11.002, 23.358], [4.358, -11.003, 25.091], [5.803, -11.832, 25.603], [4.364, -11.012, 20.804], [4.38, -11.012, 19.116], [5.864, -11.808, 18.556], [2.909, -10.182, 22.092], [2.912, -8.511, 23.362], [2.911, -8.504, 25.093], [4.359, -9.334, 25.596], [2.9, -8.528, 20.812], [2.897, -8.556, 19.125], [4.375, -9.352, 18.556], [1.463, -7.679, 22.109], [1.465, -6.003, 23.375], [1.463, -5.999, 25.105], [2.912, -6.835, 25.6], [1.452, -6.019, 20.832], [1.44, -6.054, 19.148], [2.88, -6.898, 18.574], [0.023, -5.156, 22.117], [0.021, -3.484, 23.382], [0.018, -3.489, 25.111], [1.464, -4.329, 25.612], [0.034, -3.473, 20.848], [0.045, -3.481, 19.169], [1.438, -4.391, 18.597], [-1.418, -2.639, 22.112], [-1.425, -0.972, 23.371], [-1.427, -0.98, 25.102], [0.018, -1.817, 25.612], [-1.403, -0.963, 20.825], [-1.384, -0.948, 19.141], [0.055, -1.808, 18.581], [5.805, -10.16, 22.093], [5.802, -8.495, 23.357], [5.803, -8.498, 25.09], [7.248, -9.328, 25.602], [5.802, -8.491, 20.804], [5.808, -8.476, 19.112], [7.288, -9.262, 18.575], [4.352, -7.671, 22.089], [4.354, -6.003, 23.359], [4.356, -6.0, 25.092], [5.804, -6.829, 25.595], [4.338, -6.002, 20.805], [4.315, -6.015, 19.113], [5.788, -6.8, 18.564], [2.905, -5.169, 22.104], [2.911, -3.497, 23.376], [2.91, -3.495, 25.106], [4.358, -4.331, 25.602], [2.897, -3.495, 20.829], [2.87, -3.515, 19.142], [4.301, -4.342, 18.557], [1.471, -2.648, 22.122], [1.469, -0.976, 23.383], [1.465, -0.984, 25.112], [2.91, -1.824, 25.613], [1.476, -0.97, 20.841], [1.48, -0.967, 19.158], [2.879, -1.845, 18.57], [0.029, -0.136, 22.113], [0.023, 1.533, 23.371], [0.02, 1.524, 25.102], [1.464, 0.688, 25.613], [0.038, 1.534, 20.821], [0.059, 1.556, 19.135], [1.489, 0.702, 18.562], [7.252, -7.658, 22.093], [7.247, -5.993, 23.357], [7.249, -5.994, 25.09], [8.695, -6.823, 25.602], [7.259, -5.992, 20.803], [7.249, -5.986, 19.116], [8.736, -6.784, 18.55], [5.798, -5.169, 22.089], [5.8, -3.502, 23.361], [5.802, -3.496, 25.093], [7.25, -4.325, 25.595], [5.795, -3.506, 20.807], [5.766, -3.524, 19.124], [7.249, -4.317, 18.527], [3.878, -12.938, 16.196], [2.117, -10.694, 16.17], [0.3, -8.543, 16.159], [-1.715, -6.489, 16.07], [6.423, -11.827, 16.138], [4.646, -9.55, 16.168], [2.904, -7.299, 16.19], [1.11, -5.169, 16.176], [-0.945, -3.348, 16.174], [7.381, -8.778, 16.191], [5.655, -6.564, 16.186], [3.908, -4.314, 16.16], [1.967, -2.142, 16.109], [-0.073, -0.058, 16.221], [7.849, -6.977, 13.913], [5.99, -4.83, 13.913], [-0.207, -10.197, 13.913], [-2.066, -8.05, 13.913], [6.197, -13.416, 13.913], [4.338, -11.27, 13.913], [2.479, -9.123, 13.913], [0.62, -6.977, 13.913], [-1.239, -4.83, 13.913], [7.023, -10.197, 13.913], [5.164, -8.05, 13.913], [3.305, -5.903, 13.913], [1.446, -3.757, 13.913], [-0.413, -1.61, 13.913], [7.436, -8.587, 11.575], [5.577, -6.44, 11.575], [3.718, -4.293, 11.575], [1.859, -2.147, 11.575], [0.0, 0.0, 11.575], [3.925, -12.88, 11.575], [2.066, -10.733, 11.575], [0.207, -8.587, 11.575], [-1.652, -6.44, 11.575], [6.61, -11.806, 11.575], [4.751, -9.66, 11.575], [2.892, -7.513, 11.575], [1.033, -5.367, 11.575], [-0.826, -3.22, 11.575], [7.023, -10.197, 9.192], [5.164, -8.05, 9.192], [3.305, -5.903, 9.192], [1.446, -3.757, 9.192], [-0.413, -1.61, 9.192], [7.849, -6.977, 9.192], [5.99, -4.83, 9.192], [-0.207, -10.197, 9.192], [-2.066, -8.05, 9.192], [6.197, -13.416, 9.192], [4.338, -11.27, 9.192], [2.479, -9.123, 9.192], [0.62, -6.977, 9.192], [-1.239, -4.83, 9.192], [6.61, -11.806, 7.0], [4.751, -9.66, 7.0], [2.892, -7.513, 7.0], [1.033, -5.367, 7.0], [-0.826, -3.22, 7.0], [7.436, -8.587, 7.0], [5.577, -6.44, 7.0], [3.718, -4.293, 7.0], [1.859, -2.147, 7.0], [0.0, 0.0, 7.0], [3.925, -12.88, 7.0], [2.066, -10.733, 7.0], [0.207, -8.587, 7.0], [-1.652, -6.44, 7.0]]}, "structure_after_dft": {"cell_A": [[-4.338, -7.513, 0.0], [10.121, -7.513, 0.0], [0.0, 0.0, 32.613]], "symbols": ["W", "N", "Si", "N", "N", "Si", "N", "W", "N", "Si", "N", "N", "Si", "N", "W", "N", "Si", "N", "N", "Si", "N", "W", "N", "Si", "N", "N", "Si", "N", "W", "N", "Si", "N", "N", "Si", "N", "W", "N", "Si", "N", "N", "Si", "N", "W", "N", "Si", "N", "N", "Si", "N", "W", "N", "Si", "N", "N", "Si", "N", "W", "N", "Si", "N", "N", "Si", "N", "W", "N", "Si", "N", "N", "Si", "N", "W", "N", "Si", "N", "N", "Si", "N", "W", "N", "Si", "N", "N", "Si", "N", "W", "N", "Si", "N", "N", "Si", "N", "W", "N", "Si", "N", "N", "Si", "N", "W", "N", "Si", "N", "N", "Si", "N", "Ta", "Ta", "Ta", "Ta", "Ta", "Ta", "Ta", "Ta", "Ta", "Ta", "Ta", "Ta", "Ta", "Ta", "Ta", "Ta", "Ta", "Ta", "Ta", "Ta", "Ta", "Ta", "Ta", "Ta", "Ta", "Ta", "Ta", "Ta", "Ta", "Ta", "Ta", "Ta", "Ta", "Ta", "Ta", "Ta", "Ta", "Ta", "Ta", "Ta", "Ta", "Ta", "Ta", "Ta", "Ta", "Ta", "Ta", "Ta", "Ta", "Ta", "Ta", "Ta", "Ta", "Ta", "Ta", "Ta", "Ta", "Ta", "Ta", "Ta", "Ta", "Ta", "Ta", "Ta", "Ta", "Ta", "Ta", "Ta", "Ta", "Ta"], "positions_A": [[0.084, -10.299, 22.522], [0.086, -8.629, 23.773], [0.085, -8.628, 25.507], [1.531, -9.463, 25.998], [0.083, -8.63, 21.274], [0.081, -8.632, 19.542], [1.526, -9.467, 19.047], [-1.361, -7.793, 22.525], [-1.361, -6.122, 23.775], [-1.362, -6.123, 25.508], [0.085, -6.959, 26.001], [-1.361, -6.123, 21.276], [-1.36, -6.121, 19.544], [0.081, -6.962, 19.057], [-2.807, -5.287, 22.522], [-2.808, -3.617, 23.772], [-2.808, -3.618, 25.506], [-1.362, -4.453, 26.001], [-2.806, -3.616, 21.27], [-2.804, -3.613, 19.536], [-1.358, -4.451, 19.057], [4.422, -12.801, 22.518], [4.422, -11.132, 23.768], [4.422, -11.132, 25.503], [5.868, -11.966, 25.999], [4.423, -11.132, 21.264], [4.425, -11.131, 19.528], [5.875, -11.963, 19.042], [2.976, -10.299, 22.517], [2.978, -8.63, 23.769], [2.977, -8.628, 25.503], [4.423, -9.463, 25.997], [2.976, -8.63, 21.265], [2.974, -8.633, 19.53], [4.424, -9.463, 19.034], [1.531, -7.795, 22.521], [1.532, -6.125, 23.773], [1.531, -6.124, 25.507], [2.977, -6.959, 25.998], [1.531, -6.126, 21.272], [1.528, -6.129, 19.538], [2.973, -6.965, 19.039], [0.085, -5.289, 22.524], [0.085, -3.618, 23.775], [0.084, -3.619, 25.508], [1.531, -4.454, 26.001], [0.086, -3.619, 21.276], [0.087, -3.619, 19.544], [1.528, -4.461, 19.052], [-1.361, -2.783, 22.523], [-1.362, -1.113, 23.772], [-1.362, -1.114, 25.506], [0.084, -1.949, 26.001], [-1.36, -1.113, 21.272], [-1.357, -1.112, 19.539], [0.088, -1.95, 19.057], [5.868, -10.296, 22.518], [5.867, -8.627, 23.768], [5.868, -8.628, 25.503], [7.314, -9.462, 25.999], [5.868, -8.627, 21.264], [5.868, -8.624, 19.528], [7.318, -9.455, 19.046], [4.422, -7.794, 22.516], [4.423, -6.125, 23.769], [4.423, -6.124, 25.503], [5.869, -6.958, 25.997], [4.42, -6.124, 21.264], [4.419, -6.125, 19.528], [5.868, -6.954, 19.037], [2.976, -5.29, 22.52], [2.977, -3.62, 23.773], [2.977, -3.62, 25.507], [4.423, -4.455, 25.998], [2.975, -3.62, 21.271], [2.972, -3.622, 19.537], [4.416, -4.455, 19.04], [1.531, -2.784, 22.524], [1.53, -1.114, 23.774], [1.53, -1.114, 25.508], [2.976, -1.95, 26.001], [1.532, -1.113, 21.275], [1.532, -1.113, 19.541], [2.972, -1.952, 19.051], [0.085, -0.278, 22.522], [0.084, 1.392, 23.772], [0.084, 1.391, 25.506], [1.53, 0.556, 26.001], [0.087, 1.392, 21.27], [0.089, 1.394, 19.535], [1.534, 0.557, 19.051], [7.314, -7.792, 22.519], [7.314, -6.123, 23.769], [7.314, -6.123, 25.503], [8.76, -6.957, 25.999], [7.314, -6.124, 21.266], [7.315, -6.123, 19.532], [8.766, -6.955, 19.05], [5.868, -5.29, 22.517], [5.869, -3.621, 23.769], [5.869, -3.62, 25.504], [7.315, -4.454, 25.997], [5.866, -3.621, 21.267], [5.865, -3.623, 19.533], [7.315, -4.454, 19.044], [3.918, -12.873, 15.393], [2.07, -10.726, 15.389], [0.214, -8.584, 15.386], [-1.66, -6.448, 15.389], [6.595, -11.813, 15.4], [4.744, -9.652, 15.408], [2.896, -7.494, 15.407], [1.039, -5.351, 15.392], [-0.833, -3.224, 15.391], [7.431, -8.603, 15.399], [5.584, -6.455, 15.402], [3.734, -4.3, 15.402], [1.868, -2.147, 15.391], [-0.008, 0.004, 15.393], [7.849, -6.977, 13.183], [5.99, -4.83, 13.183], [-0.207, -10.197, 13.183], [-2.066, -8.05, 13.183], [6.197, -13.416, 13.183], [4.338, -11.27, 13.183], [2.479, -9.123, 13.183], [0.62, -6.977, 13.183], [-1.239, -4.83, 13.183], [7.023, -10.197, 13.183], [5.164, -8.05, 13.183], [3.305, -5.903, 13.183], [1.446, -3.757, 13.183], [-0.413, -1.61, 13.183], [7.436, -8.587, 10.86], [5.577, -6.44, 10.86], [3.718, -4.293, 10.86], [1.859, -2.147, 10.86], [0.0, 0.0, 10.86], [3.925, -12.88, 10.86], [2.066, -10.733, 10.86], [0.207, -8.587, 10.86], [-1.652, -6.44, 10.86], [6.61, -11.806, 10.86], [4.751, -9.66, 10.86], [2.892, -7.513, 10.86], [1.033, -5.367, 10.86], [-0.826, -3.22, 10.86], [7.023, -10.197, 8.549], [5.164, -8.05, 8.549], [3.305, -5.903, 8.549], [1.446, -3.757, 8.549], [-0.413, -1.61, 8.549], [7.849, -6.977, 8.549], [5.99, -4.83, 8.549], [-0.207, -10.197, 8.549], [-2.066, -8.05, 8.549], [6.197, -13.416, 8.549], [4.338, -11.27, 8.549], [2.479, -9.123, 8.549], [0.62, -6.977, 8.549], [-1.239, -4.83, 8.549], [6.61, -11.806, 6.331], [4.751, -9.66, 6.331], [2.892, -7.513, 6.331], [1.033, -5.367, 6.331], [-0.826, -3.22, 6.331], [7.436, -8.587, 6.331], [5.577, -6.44, 6.331], [3.718, -4.293, 6.331], [1.859, -2.147, 6.331], [0.0, 0.0, 6.331], [3.925, -12.88, 6.331], [2.066, -10.733, 6.331], [0.207, -8.587, 6.331], [-1.652, -6.44, 6.331]]}}], "run_times": ["starting structure from the learned potential PET-MAD, 2 runs (161 to 175 atoms): 132 to 162 s each on 16 vCPUs (AMD EPYC, Intel Xeon).", "r²SCAN+rVV10 relaxation in our DFT code, 3 runs (161 to 175 atoms): 664 to 2,937 s each on 60 vCPUs (AMD EPYC).", "r²SCAN+rVV10 single point in our DFT code, 2 runs (161 to 175 atoms): 227 to 318 s each on 60 vCPUs (AMD EPYC).", "r²SCAN+rVV10 single points on the whole and its two parts in our DFT code, 2 runs (161 to 175 atoms): 236 to 288 s each on 60 vCPUs (AMD EPYC)."]}